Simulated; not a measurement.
{"formula": "RbAuNpTe3", "space_group": "Cmcm", "property": "Mössbauer parameters", "of": {"nucleus": "197Au"}, "method": {"name": "r²SCAN+rVV10", "program": "dft", "known_error": "Those of linear gold(I) were 11 to 38% too small, and those of square-planar gold(III) up to 1.9 mm/s off, most of all where the measured one is near zero. These runs use the DFT code's usual PAW data, as the ground state did."}, "notes": ["The hyperfine field rests on the calculated magnetic order, leaves out its orbital and dipolar parts, which can be as large, and isn't given as a value. It has hardly been tested at this nucleus, and may be several times off.", "Spin–orbit coupling is left out, which can move the gradients at and beside Au, Np and Te. In our tests it moved some heavy elements' by next to nothing, and Bi's in Bi₂Se₃ by over half.", "The gradients are those of the magnetic state, whose order, uneven filling of the orbitals or slight distortion can give a site a gradient or an asymmetry that the structure's symmetry forbids.", "The remaining notes are on the crystal's structure and ground state.", "A partly filled 5f shell has several states in r²SCAN, and a calculation can end in one that is up to 0.1 eV per atom above the lowest, with another gap and another ranking of the magnetic orders.", "The ground state's moments on neptunium are the spins alone, without the orbital moments that spin–orbit coupling brings. The real moments on neptunium, and their order, may be quite different, or they may vanish.", "With moments on an open 5f shell, the gap in r²SCAN+rVV10 was typically one to two thirds of HSE06's in our tests, both without spin–orbit coupling, which may narrow them.", "r²SCAN+rVV10 can choose the wrong magnetic order, or give one to a crystal that really has none."], "caution": "The crystal's structure or ground state is in some doubt; see the notes after the results.", "structure": {"cell": {"a": 4.402, "b": 15.901, "c": 11.378}, "sites": [["Rb", "4c", 0, 0.2467, 0.25], ["Au", "4c", 0, 0.5382, 0.25], ["Np", "4a", 0, 0, 0], ["Te", "4c", 0, 0.9305, 0.25], ["Te", "8f", 0, 0.3686, 0.5478]], "relaxed_in": "r²SCAN+rVV10", "starting_structure": "a calculated one from the Open Quantum Materials Database"}, "values": {"sites": {"Au": {"isomer_shift_mm_per_s": null, "quadrupole_splitting_mm_per_s": -0.6, "Vzz_1e21_V_per_m2": -5.67, "asymmetry": 0.1, "Vzz_axis": "along c", "contact_hyperfine_field_T": null}}}, "ground_state": {"method": "r²SCAN+rVV10", "program": "dft", "energy_above_hull_meV_per_atom": 0, "magnetic_order": "antiferromagnetic", "kind_of_order_is_decided_in_this_method": false}, "notes_on_the_results": {"notes": ["The parameters are for atoms at rest. Velocities are for the γ ray of 77.3 keV. The splitting has the sign of eQVzz, for the ground level's tabulated quadrupole moment Q of +547 mb (Stone, IAEA, INDC(NDS)-0833, 2021).", "At Au the isomer shift comes out as −0.16 mm/s.", "At Au the calculation gives a contact hyperfine field of zero.", "By Löwdin's projections in the DFT code, Au's d orbitals hold 9.72 electrons, and dxy + dx²−y² − (dxz + dyz)/2 − dz² is +0.05, with z along the axis of Vzz. These counts move charge from anions to cations, so they compare only between sites with like neighbours, and to about 0.03 electron. A positive imbalance makes Vzz more positive, but uneven p orbitals, which aren't counted, often outweigh it.", "The isomer shift is against a source in Pt, from the density at the nucleus by a straight line that is fitted to the measured shifts of 12 sites. It misses those by nearly a fifth of their range, so the shift isn't given as a value.", "The remaining notes are on the crystal's structure and ground state.", "The magnetic order is undecided, since the states that were compared may fill their orbitals differently.", "The ground state's band edges weren't searched for again with spin–orbit coupling, so its gap with that may be too wide."]}, "run_times": {"this_property": ["r²SCAN+rVV10 single point with electric field gradients (24 atoms, 60 k-points, spin-polarised): 2.1 min on 16 vCPUs (Intel Xeon).", "r²SCAN+rVV10 single point (24 atoms, 60 k-points, spin-polarised): 23 min on 16 vCPUs (Intel Xeon).", "Together these used 6.8 vCPU-hours."]}}